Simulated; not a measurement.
{"formula": "KMgPO4·H2O", "space_group": "Pmn2_1", "property": "refractive index and optical absorption", "method": {"name": "r²SCAN by independent particles, moved to HSE06's gap, without excitons, local fields, phonons or spin–orbit coupling", "program": "dft", "known_error": "In our tests on 54 crystals with direct gaps over 1.2 eV, it missed the refractive index measured below the gap by 3% on average, while Abbe numbers were about a quarter too high, and absorption near the edge was often only half the measured."}, "notes": ["The onsets share the error of HSE06's gap. In our tests on 19 crystals other than halides to which it gave over 6 eV, HSE06 missed the measured gap, mostly an edge of absorption, by 0.65 eV on average, and was usually too narrow.", "The remaining notes are on the crystal's structure and ground state.", "The gap in r²SCAN is typically 20 to 30% too narrow, by our tests."], "values": {"refractive_index_at_long_wavelengths": 1.56, "electronic_permittivity": 2.42, "refractive_index_at_589_nm": 1.57, "refractive_index_at_589_nm_by_polarisation": {"along a": 1.57, "along b": 1.56, "along c": 1.57}, "birefringence_at_long_wavelengths": 0.017, "birefringence_at_589_nm": 0.017, "abbe_number": 85, "onset_of_direct_absorption_at_1_per_μm_eV": 7.99, "onset_above_band_gap_eV": 1.03, "onset_of_direct_absorption_at_10_per_μm_eV": 8.6, "direct_absorption_at_589_nm_per_μm": 0, "efficiency_of_an_ideal_solar_cell_0.5_μm_thick_by_direct_absorption_percent": 0.0}, "structure": {"cell": {"a": 5.575, "b": 8.227, "c": 4.753}, "sites": [["K", "2a", 0, 0.0414, 0], ["Mg", "2a", 0, 0.4831, 0.1261], ["H", "4b", 0.1394, 0.3017, 0.5499], ["P", "2a", 0, 0.7105, 0.5575], ["O", "2a", 0, 0.2887, 0.4278], ["O", "2a", 0, 0.6798, 0.8748], ["O", "2a", 0, 0.8915, 0.4952], ["O", "4b", 0.2204, 0.6239, 0.4174]], "relaxed_in": "r²SCAN", "starting_structure": "a measured one from the Crystallography Open Database"}, "ground_state": {"method": "r²SCAN", "program": "dft", "energy_above_hull_meV_per_atom": 0, "magnetic_order": "none"}, "notes_on_the_results": {"notes": ["Every transition is moved up by 1.11 eV, which makes the least direct gap 6.97 eV, as in HSE06. That is also its band gap, to within 0.02 eV.", "The transition across r²SCAN's least direct gap, at Γ, is weak: its Kane energy 2|p|²/m is 0.02 eV, as a mean over polarisations (0.00 along a, 0.00 along b and 0.07 along c). The first transition at that point whose mean Kane energy is 1 eV or more lies 1.06 eV higher.", "Direct absorption that is under 1 per μm, but can still matter in a thick piece, begins at the least direct gap of 6.97 eV.", "Some polarisation reaches 1 per μm at 7.77 eV, and at 8.12 eV all of them do, a spread of 0.35 eV. By axis, it is first reached at 7.77 eV along a, 8.12 eV along b and 8.01 eV along c.", "Up to 14 eV, the mean ε₂, smoothed, has a peak of 2.7 at 11.9 eV."]}, "run_times": {"this_property": ["HSE06 single point with band energies (20 atoms, 24 k-points, bands at 6 k-points): 25 s on 16 vCPUs (AMD EPYC).", "r²SCAN single point with independent-particle optics, 2 runs (20 atoms, 90 k-points): 20 s (1 k-point for the optics, 37 empty bands) and 4.9 min (55 empty bands) on 4 vCPUs (AMD EPYC).", "Together these used 27 vCPU-minutes."]}}